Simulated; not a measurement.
{"formula": "Cu2ZnSnS4", "space_group": "I-4", "property": "relaxed structure and ground state", "method": {"name": "r²SCANh", "program": "dft", "in_general": "The crystal is relaxed with density functional theory in a plane-wave PAW code, using r²SCANh, a hybrid of r²SCAN with a tenth of exact exchange, with spin. DFT starts from a learned potential's guess (PET-MAD or PET-OMat) where that lies near the starting structure, and from the starting structure too where the guess goes far. A few collinear magnetic orders are tried wherever a moment survives, and the relaxation keeps the starting symmetry unless such an order lowers it. All this is at 0 K, for perfectly ordered crystals, without zero-point energy, spin–orbit coupling, a Hubbard U or long-range dispersion forces. Here r²SCAN relaxes each crystal first and searches its magnetic orders. r²SCANh then relaxes it again on a coarser k-mesh, and its energy is corrected to the usual mesh by the change that r²SCAN shows between the two. That leaves an error of about 2 meV per atom in an insulator, and up to 20 in a metal. Where both functionals give a crystal no moments and a gap of over 0.15 eV, and r²SCAN shows that the coarser mesh displaces its structure, that is corrected in the same way."}, "values": {"volume_Å3_per_atom": 19.81, "density_g_per_cm3": 4.6, "formation_energy_eV_per_atom": -0.614, "band_gap_eV": 1.22, "least_direct_gap_eV": 1.22, "magnetic_order": "none"}, "structure": {"cell": {"a": 5.413, "c": 10.818}, "sites": [["Cu", "2a", 0, 0, 0], ["Cu", "2c", 0, 0.5, 0.25], ["Zn", "2b", 0, 0, 0.5], ["Sn", "2d", 0, 0.5, 0.75], ["S", "8g", 0.2435, 0.2613, 0.3786]], "relaxed_in": "r²SCANh", "starting_structure": "a measured one from the Crystallography Open Database", "before_relaxation": {"space_group": "I-4", "cell": {"a": 5.434, "c": 10.85}, "sites": [["Cu", "2a", 0, 0, 0], ["Cu", "2c", 0, 0.5, 0.25], ["Zn", "2b", 0, 0, 0.5], ["Sn", "2d", 0, 0.5, 0.75], ["S", "8g", 0.2434, 0.2562, 0.3782]]}}, "measured": ["Measured at 293 K: a = 5.434 Å and c = 10.850 Å (Choubrac et al., Inorganic Chemistry, 2012; COD 4328658). The relaxed volume is 1.1% smaller. In the measured cell, the relaxed fractional coordinates put every atom within 0.03 Å of its measured place."], "notes_on_the_results": {"notes": ["Relaxed Cu₂ZnSnS₄: space group I-4, 8 atoms in the primitive cell, 19.81 Å³ per atom, 4.60 g/cm³", "Neighbours: Cu1 has 4 S at 2.31 Å [CuS₄ tetrahedron]. Cu2 has 4 S at 2.31 Å [CuS₄ tetrahedron]. Zn has 4 S at 2.34 Å [ZnS₄ tetrahedron]. Sn has 4 S at 2.42 Å [SnS₄ tetrahedron]. S has 2 Cu at 2.31 Å, 1 Zn at 2.34 Å and 1 Sn at 2.42 Å. The shortest Cu–Cu distance is 3.83 Å, Cu–Zn 3.83 Å, Cu–Sn 3.83 Å and Zn–Sn 3.83 Å.", "Formation energy: −0.614 eV per atom, from fcc Cu (space group Fm-3m), hcp Zn (space group P6_3/mmc), grey Sn (space group Fd-3m) and orthorhombic S₈ (space group Fddd).", "Magnetism: no moments. No lower state with moments came from a search in r²SCAN, or from a start with high spins in r²SCANh.", "r²SCAN had relaxed the crystal to 19.83 Å³ per atom.", "Band gap (r²SCANh): 1.22 eV, direct, at Γ. On this structure r²SCAN's gap is 0.56 eV, and direct."]}, "run_times": {"this_calculation": ["r²SCAN single point, 5 runs (8 atoms): from 5 s (4×4×4 k-mesh) to 12 s (245 k-points) on 4 vCPUs, summing to 41 s.", "r²SCAN relaxation (8 atoms, 128 k-points, 4 steps): 16 s on 4 vCPUs (Intel Xeon Platinum 8488C).", "r²SCANh single point, 3 runs (8 atoms): from 16 s (4×4×4 k-mesh) to 31 s (5×5×5 k-mesh) on 16 vCPUs, summing to 76 s.", "r²SCANh single point, 2 runs (8 atoms, 4×4×4 k-mesh): 29 s and 47 s (spin-polarised) on 16 vCPUs (AMD EPYC).", "PBEsol+U single point (8 atoms, 16 k-points, spin-polarised): 3 s on 4 vCPUs (AMD EPYC 9R45).", "r²SCANh relaxation (8 atoms, 4×4×4 k-mesh, 4 steps): 25 s on 16 vCPUs (AMD EPYC).", "r²SCAN single point with band energies, 2 runs (8 atoms, 128 k-points): 7 s (bands at 3 k-points) and 17 s (bands at 126 k-points) on 4 vCPUs (AMD EPYC).", "r²SCANh single point with band energies (8 atoms, 5×5×5 k-mesh, bands at 1 k-point): 62 s on 16 vCPUs (Intel Xeon).", "Together these used 69 vCPU-minutes."]}}